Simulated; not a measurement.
{"formula": "AgAu5", "space_group": "Cm", "property": "plasma frequency and Fermi velocity", "method": {"name": "r²SCAN", "program": "The DFT code and BoltzTraP2 26.3.1", "known_error": "In our tests on 28 metals, its plasma frequencies missed the measured ones by 13% in the median and were mostly too high, most of all in the magnets Fe and FeSn, at 1.7 and 2.6 times the measured."}, "notes": ["BoltzTraP2 interpolated the bands from 3838 irreducible k-points. The sums over the Fermi surface are at 300 K, without spin–orbit coupling. The plasma frequency is Drude's, unscreened. All electrons are taken to have one mean free path λ, which isn't calculated. Correlations that make electrons heavier are left out."], "values": {"plasma_frequency_eV": 8.16, "rms_fermi_velocity_1e5_m_per_s": 12.7, "resistivity_times_mean_free_path_1e-16_ohm_m2": 9.73, "lowest_plasma_frequency_eV": 7.73, "highest_plasma_frequency_eV": 8.82, "resistivity_times_mean_free_path_along_best_axis_1e-16_ohm_m2": 8.15, "resistivity_times_mean_free_path_along_worst_axis_1e-16_ohm_m2": 11.2}, "structure": {"cell": {"a": 10.939, "b": 2.847, "c": 7.028, "beta": 106.04}, "sites": [["Ag", "2a", 0, 0, 0], ["Au", "2a", 0.057, 0, 0.6187], ["Au", "2a", 0.3329, 0, 0.6687], ["Au", "2a", 0.3916, 0, 0.2825], ["Au", "2a", 0.6645, 0, 0.3313], ["Au", "2a", 0.7251, 0, 0.9513]], "relaxed_in": "r²SCAN", "starting_structure": "a calculated one from the Alexandria database"}, "ground_state": {"method": "r²SCAN", "program": "dft", "energy_above_hull_meV_per_atom": 15, "magnetic_order": "none"}, "notes_on_the_results": {"notes": ["The plasma frequency is 8.82 eV along b, 7.88 at 7° from c and 7.73 at 7° from the normal to the bc plane, with a root mean square of 8.16. On their own k-mesh, these sums have 0.28 states per eV and atom at the Fermi level.", "The resistivity times λ is 8.15 × 10⁻¹⁶ Ω m² along b, 10.4 at 12° from the normal to the ab plane and 11.2 at 12° from a, with a harmonic mean of 9.73."]}, "run_times": {"this_property": ["r²SCAN single point with band energies, 11 runs (6 atoms, 480 k-points): from 13 s (bands at 209 k-points) to 26 s (bands at 801 k-points) on 16 vCPUs (AMD EPYC), summing to 3.7 min.", "BoltzTraP2, band interpolation and Boltzmann transport, 3 runs (6 atoms, 6 bands): from 11 s (209 irreducible k-points) to 19 s (1,602 irreducible k-points) on 4 vCPUs (AMD EPYC), summing to 42 s.", "BoltzTraP2, band interpolation and Boltzmann transport (6 atoms, 6 bands, 3,838 irreducible k-points): 41 s on 32 vCPUs (AMD EPYC).", "Together these used 84 vCPU-minutes."]}}